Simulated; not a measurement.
{"series": "Ta in place of Ru at the interfaces of RuAl (CsCl type)", "what_changes": "the other material or the faces that meet", "about": "These values are gathered from the members' own records, and the series may have further members that aren't given here. A pair of members is compared in the methods that have both. The methods disagree on it if two put it in opposite orders, each by more than any stated margin, and it's otherwise too close to tell if one is within that margin. Signs are counted likewise. A percentage is null where the mean size is within the margin. Agreement between methods doesn't show that they're right.", "quantities": [{"quantity": "segregation energy, in eV: the guest's lowest form at the interface less its lowest in the bulk, so negative where it's bound", "methods_and_checks": ["r²SCAN relaxations, from a learned potential's search, with the other methods as single points on those structures, scaled to their own lattices. They're at 0 K, with one guest in a small periodic cell. A guest is kept to its named sort of site, in the bulk too, though it may prefer another. In our tests on 6 cases at interfaces, twice the area moved the lowest segregation energy by 0.04 eV on average (8% of the mean size, and at most 0.11 eV), and the change in the work of separation by 0.07 eV on average (8% of the mean size, and at most 0.18 eV). Harder searches on other potentials found a form over 0.05 eV lower, in the bulk or at the interface, in none of 20 random cases, and on the faces in 4 of 20. None of those tests had a compound wire or SiO2. Too few measurements could be compared to pass or fail our segregation energies at interfaces. Against the only one, a loosely measured enthalpy at Al's interface with Al₂O₃, r²SCAN bound the guest too weakly, by 57% of the measured size."], "members": [{"member": "coincidence interface of RuAl(110) with Ti-terminated TiN(111)", "r²SCAN": 0.16, "PBEsol": 0.05, "RPBE": 0.09}, {"member": "coincidence interface of RuAl(110) with O-terminated α-quartz SiO2(0001)", "note": "In r²SCAN, at the interface, the final single point has forces of up to 0.26 eV/Å, so the form may lie somewhat lower. In r²SCAN and RPBE, at the interface, the cell without the guest is magnetic, which may be an artefact. The clean interface already has Ru on sites of the crystal's Al (2.4 to 2.6 Å from the plane). Sites here are named by their atoms in the clean cell. So a guest or vacancy in such an atom's place is really on the other sublattice, and its binding includes that antisite's removal, while the other element in its place restores the crystal's order.", "r²SCAN": -2.5, "PBEsol": -2.43, "RPBE": -2.29}], "agreement": {"margin": 0.05, "all methods": {"on_each_member's_sign": {"agree": 1, "disagree": 0, "too_close_to_tell": 1}, "on_each_pair's_order": {"agree": 1, "disagree": 0}}, "PBEsol against r²SCAN": {"on_each_member's_sign": {"agree": 1, "disagree": 0, "too_close_to_tell": 1}, "on_each_pair's_order": {"agree": 1, "disagree": 0}, "mean_difference": -0.02, "mean_absolute_difference_as_percent_of_the_mean_size": 6.8, "mean_absolute_difference_in_changes_between_members_as_percent_of_their_mean_size": 6.8}, "RPBE against r²SCAN": {"on_each_member's_sign": {"agree": 2, "disagree": 0}, "on_each_pair's_order": {"agree": 1, "disagree": 0}, "mean_difference": 0.07, "mean_absolute_difference_as_percent_of_the_mean_size": 10.5, "mean_absolute_difference_in_changes_between_members_as_percent_of_their_mean_size": 10.5}}}, {"quantity": "change in the ideal work of separation, in eV for each guest, when the interface is parted into two free faces, with the guest on the face of the wire", "methods_and_checks": ["r²SCAN relaxations, from a learned potential's search, with the other methods as single points on those structures, scaled to their own lattices. They're at 0 K, with one guest in a small periodic cell. A guest is kept to its named sort of site, in the bulk too, though it may prefer another. In our tests on 6 cases at interfaces, twice the area moved the lowest segregation energy by 0.04 eV on average (8% of the mean size, and at most 0.11 eV), and the change in the work of separation by 0.07 eV on average (8% of the mean size, and at most 0.18 eV). Harder searches on other potentials found a form over 0.05 eV lower, in the bulk or at the interface, in none of 20 random cases, and on the faces in 4 of 20. None of those tests had a compound wire or SiO2. This sort missed its lab check, of the sign of a guest's effect on adhesion. With the guest in the lowest form that counted on either face, r²SCAN (in some cases r²SCAN+rVV10) had the right sign in 12 of 13 cases where it lowers a measured adhesion, and in 6 of 11 where it raises one (3 of 11 before we found values on oxides' faces unsound, and stopped counting them). With the guest kept on the wire's face those were 9 of 13 and 9 of 11. Most of the measurements are loose, and a bare face can be far more reactive than a real one."], "members": [{"member": "coincidence interface of RuAl(110) with Ti-terminated TiN(111)", "note": "In r²SCAN, PBEsol and RPBE, on the faces, the cell without the guest is magnetic, and the guest can change its moments. The clean RuAl parts more easily within itself, so this isn't where the joint would break, and its own atoms may also gain by staying on the other face.", "r²SCAN": -1.13, "PBEsol": -1.07, "RPBE": -1.0}, {"member": "coincidence interface of RuAl(110) with O-terminated α-quartz SiO2(0001)", "note": "In r²SCAN, at the interface, the final single point has forces of up to 0.26 eV/Å, so the form may lie somewhat lower. In r²SCAN and RPBE, at the interface, the cell without the guest is magnetic, which may be an artefact. In r²SCAN and RPBE, on the faces, the cell without the guest is magnetic, which may be an artefact. The clean RuAl parts more easily within itself, so this isn't where the joint would break, and its own atoms may also gain by staying on the other face. So its faces are metastable, and the value of a guest that disturbs them is unsure by up to about 1.3 eV. The bare oxygen-rich face is far more reactive than a real one, and the lowest way of pairing its oxygens wasn't searched for. The clean interface already has Ru on sites of the crystal's Al (2.4 to 2.6 Å from the plane). Sites here are named by their atoms in the clean cell. So a guest or vacancy in such an atom's place is really on the other sublattice, and its binding includes that antisite's removal, while the other element in its place restores the crystal's order.", "r²SCAN": 0.13, "PBEsol": 0.3, "RPBE": 0.21}], "agreement": {"margin": 0.05, "all methods": {"on_each_member's_sign": {"agree": 2, "disagree": 0}, "on_each_pair's_order": {"agree": 1, "disagree": 0}}, "PBEsol against r²SCAN": {"on_each_member's_sign": {"agree": 2, "disagree": 0}, "on_each_pair's_order": {"agree": 1, "disagree": 0}, "mean_difference": 0.115, "mean_absolute_difference_as_percent_of_the_mean_size": 18.3, "mean_absolute_difference_in_changes_between_members_as_percent_of_their_mean_size": 8.7}, "RPBE against r²SCAN": {"on_each_member's_sign": {"agree": 2, "disagree": 0}, "on_each_pair's_order": {"agree": 1, "disagree": 0}, "mean_difference": 0.105, "mean_absolute_difference_as_percent_of_the_mean_size": 16.7, "mean_absolute_difference_in_changes_between_members_as_percent_of_their_mean_size": 4.0}}}]}